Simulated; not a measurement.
{"formula": "TlAuCl2", "space_group": "R-3m", "property": "effective masses", "method": {"name": "r²SCAN+rVV10 without spin–orbit coupling or phonons, as the bare bands' conductivity masses, averaged over each edge's carriers at 300 K", "program": "The DFT code and BoltzTraP2 26.3.1", "known_error": "Without spin–orbit coupling, masses in compounds of Tl, Pb, Bi, Po or At can be far off, and in our tests on two lead chalcogenides were about four times the measured ones or more."}, "notes": ["A carrier's mass is the harmonic mean over directions.", "The distance to the next band is the least at one k-point, among the states within 0.1 eV of the edge.", "Spin–orbit coupling on its heavy atoms can change the masses markedly.", "Coordinates of k are in the reciprocal axes of the conventional cell.", "The remaining notes are on the crystal's structure and ground state.", "In our tests on compounds of Rh, Ir, Pd, Pt or Au with oxygen or a halogen, the gap in r²SCAN+rVV10 was typically 30 to 50% narrower than HSE06's, which may itself be too wide.", "With spin–orbit coupling a gap in r²SCAN+rVV10 is usually too narrow, so it needn't be nearer the real one than the gap without."], "caution": "The crystal's structure or ground state is in some doubt; see the notes after the results.", "structure": {"cell": {"a": 4.123, "c": 25.678}, "sites": [["Tl", "3a", 0, 0, 0], ["Au", "3b", 0, 0, 0.5], ["Cl", "6c", 0, 0, 0.4115]], "relaxed_in": "r²SCAN+rVV10", "starting_structure": "a calculated one from the Alexandria database"}, "values": {"electron_mass_mₑ": 0.64, "electron_masses_by_direction_mₑ": {"in the ab plane": 1.1, "along c": 0.36}, "electron_density_of_states_mass_mₑ": 1.9, "effective_density_of_conduction_states_at_300_K_per_cm3": 6.3e+19, "conduction_bottom_at": "zone-boundary point k = (0.5, 0, 0.5)", "distance_to_the_next_conduction_band_eV": 2.15, "hole_mass_mₑ": 1.4, "hole_masses_by_direction_mₑ": {"in the ab plane": 4.6, "along c": 0.6}, "hole_density_of_states_mass_mₑ": 9.2, "effective_density_of_valence_states_at_300_K_per_cm3": 7e+20, "valence_top_at": "near k = (0.14, 0.43, 1)", "distance_to_the_next_valence_band_eV": 0.27}, "ground_state": {"method": "r²SCAN+rVV10", "program": "dft", "energy_above_hull_meV_per_atom": 168, "magnetic_order": "none"}, "notes_on_the_results": {"notes": ["The remaining notes are on the crystal's structure and ground state.", "The crystal's relaxation moved far from the starting structure."]}, "run_times": {"this_property": ["r²SCAN+rVV10 single point with band energies, 5 runs (4 atoms, 100 k-points): from 4 s (bands at 50 k-points) to 13 s (bands at 278 k-points) on 4 vCPUs (Intel Xeon), summing to 41 s.", "r²SCAN+rVV10 single point with band energies, 2 runs (4 atoms, 100 k-points, bands at 320 k-points): 5 to 6 s each on 16 vCPUs.", "BoltzTraP2, band interpolation and Boltzmann transport (4 atoms, 4 bands, 815 irreducible k-points): 29 s on 4 vCPUs (Intel Xeon).", "Together these used 7.6 vCPU-minutes."]}}